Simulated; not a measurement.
{"formula": "Li4MnNb2WO12", "space_group": "P1", "property": "orbital make-up of the electronic states", "method": {"name": "r²SCAN+U (U = 1.7 eV on Mn and 3 eV on W), with Löwdin's projections of the states", "program": "our DFT code", "known_error": "In our tests on eleven compounds of Cr to Ni, VASP's U, which acts on other orbitals than our DFT code's, gave the d states 1 to 9 points more of the valence edge, in one made the lowest empty state another band's, and moved the d states' centre up by up to 0.4 eV and the anion's p down by up to 0.6 in the five where those were compared, while another choice of orbitals often changes a share by 10 to 60% of itself."}, "notes": ["Our DFT code projects the states on free atoms' orbitals, made orthogonal by Löwdin's method, and our own script averages over energy, so counts and shares are approximate.", "A shell's centre is the mean energy of the middle 80% of its filled states, over all its element's atoms, and its marks are the means around their 10% and 90% points. Its count includes its share of the bonds, so a formally empty shell has one too.", "What a shell has below the lowest energy that is counted, as in the 2s bands of N, O and F, is left out, so its count can be short.", "Energies are from the valence-band top, and states are counted down to −12 eV. A shell may have gaps between its marks, so its centre is a mean and needn't be a level. Weight in a distant band can pull a mark far out, and the centre too.", "The U lowers the filled states of the shell that it acts on and raises the empty ones, so these figures depend on its size.", "The shares of the highest filled and the lowest empty state are means over any states that are degenerate with them. Those within 0.3 eV can differ, since a flatter band nearby can outweigh that state.", "The rest of the states lies in shells that aren't named, such as most elements' outer s, or in no orbital, as between the atoms. Most metals' empty p shells aren't projected on, so their neighbours' counts and shares take in part of that weight.", "These states are calculated without spin–orbit coupling, which would split W 5d.", "The remaining notes are on the crystal's structure and ground state.", "In our tests on oxides, the gap in r²SCAN with a U missed measured ones by 0.5 eV on average, and was about as often too wide as too narrow.", "r²SCAN+U can choose the wrong magnetic order, or give one to a crystal that really has none."], "caution": "The crystal's structure or ground state is in some doubt; see the notes after the results.", "values": {"filled_shells": {"Mn 3d": {"electrons_per_atom": 4.8, "centre_eV": -3.59, "lower_mark_eV": -5.0, "upper_mark_eV": -0.8}, "Nb 4d": {"electrons_per_atom": 2.5, "centre_eV": -3.66, "lower_mark_eV": -5.5, "upper_mark_eV": -1.5}, "W 5d": {"electrons_per_atom": 2.9, "centre_eV": -4.69, "lower_mark_eV": -5.9, "upper_mark_eV": -2.4}, "O 2p": {"electrons_per_atom": 4.9, "centre_eV": -2.37, "lower_mark_eV": -5.0, "upper_mark_eV": -0.5}}, "shares_within_0.3_eV_of_the_valence_band_top_percent": {"O 2p": 93, "Mn 3d": 4, "Nb 4d": 1, "the rest": 2}, "shares_within_0.3_eV_of_the_conduction_band_bottom_percent": {"Mn 3d": 45, "O 2p": 25, "Nb 4d": 19, "W 5d": 3, "the rest": 8}, "shares_of_the_highest_filled_state_percent": {"O 2p": 89, "Mn 3d": 8, "Nb 4d": 1, "the rest": 2}, "shares_of_the_lowest_empty_state_percent": {"Mn 3d": 45, "O 2p": 22, "Nb 4d": 21, "W 5d": 4, "the rest": 8}}, "structure": {"cell": {"a": 5.058, "b": 5.403, "c": 7.388, "alpha": 95.08, "beta": 90.04, "gamma": 90.44}, "sites": [["Li", "1a", 0, 0, 0], ["Li", "1a", 0.0057, 0.9917, 0.4639], ["Li", "1a", 0.4979, 0.5412, -0.0106], ["Li", "1a", 0.5077, 0.6668, 0.3862], ["Mn", "1a", 0.0022, 0.598, 0.1856], ["Nb", "1a", -0.0005, 0.5566, 0.6846], ["Nb", "1a", 0.5112, 0.1131, 0.2063], ["W", "1a", 0.5069, 0.0752, 0.7044], ["O", "1a", 0.1166, 0.6081, 0.9345], ["O", "1a", 0.1998, 0.8983, 0.2422], ["O", "1a", 0.1881, 0.2691, 0.6188], ["O", "1a", 0.31, 0.416, 0.2355], ["O", "1a", 0.3173, 0.7936, 0.6205], ["O", "1a", 0.37, 0.099, 0.9322], ["O", "1a", 0.6306, 0.0969, 0.4495], ["O", "1a", 0.6705, 0.4084, 0.7497], ["O", "1a", 0.7064, 0.7954, 0.1307], ["O", "1a", 0.8098, 0.2999, 0.123], ["O", "1a", 0.8118, 0.919, 0.7509], ["O", "1a", 0.8891, 0.6153, 0.4342]], "relaxed_in": "r²SCAN+U (U = 1.7 eV on Mn and 3 eV on W)", "starting_structure": "a calculated one from the Materials Project"}, "ground_state": {"method": "r²SCAN+U", "program": "our DFT code", "energy_above_hull_meV_per_atom": 43, "magnetic_order": "antiferromagnetic"}, "notes_on_the_results": {"notes": ["The remaining notes are on the crystal's structure and ground state.", "The crystal's relaxation moved far from the starting structure."]}, "run_times": {"this_property": ["Our DFT code, r²SCAN+U single point with density of states (40 atoms, 4×4×4 k-mesh, 8×8×8 k-mesh for the density of states, spin-polarised): 20 min on 16 vCPUs (Intel Xeon)."]}}